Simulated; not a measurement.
{"formula": "Pt8Zn", "space_group": "I4/mmm", "property": "electric field gradients and quadrupole couplings", "method": {"name": "r²SCAN", "program": "our DFT code", "known_error": "In our tests on 74 crystals, 83 quadrupole couplings of various elements lay typically 10% from the measured ones, and within 25% four times in five, though small ones can be far off."}, "notes": ["The gradients are for atoms at rest. Vzz is the tensor's principal value of largest size. A coupling is the size of eQVzz/h, for the isotope's tabulated quadrupole moment Q (Stone, IAEA, INDC(NDS)-0833, 2021). A site's number counts its element's sites in the structure's order. The gradients are calculated with harder PAW data than usual, which can change the gradients at elements other than Pt by about a tenth.", "Spin–orbit coupling is left out, which can move the gradients at and beside Pt. In our tests it moved some heavy elements' by next to nothing, and Bi's in Bi₂Se₃ by over half."], "caution": "Some of these results are doubtful; see the notes after them.", "structure": {"cell": {"a": 8.316, "c": 3.918}, "sites": [["Pt", "8h", 0.3366, 0.3366, 0], ["Pt", "8i", 0.3296, 0, 0], ["Zn", "2a", 0, 0, 0]], "relaxed_in": "r²SCAN", "starting_structure": "a calculated one from the Open Quantum Materials Database"}, "values": {"sites": {"Zn": {"Vzz_1e21_V_per_m2": -0.02}}}, "ground_state": {"method": "r²SCAN", "program": "our DFT code", "energy_above_hull_meV_per_atom": 10, "magnetic_order": "none"}, "notes_on_the_results": {"notes": ["At Pt1, a coarser mesh of k-points changes the gradient by 14%.", "By Löwdin's projections, Pt1's d orbitals hold 9.01 electrons, and dxy + dx²−y² − (dxz + dyz)/2 − dz² is +0.12, with z along the axis of Vzz; Pt2's d orbitals hold 8.99 electrons, and dxy + dx²−y² − (dxz + dyz)/2 − dz² is +0.07, with z along the axis of Vzz. These counts move charge from anions to cations, so they compare only between sites with like neighbours, and to about 0.03 electron. A positive imbalance makes Vzz more positive, but uneven p orbitals, which aren't counted, often outweigh it.", "The gradient at Pt1 and Pt2 is what is left of large parts that cancel. In our repeats of gradients over 0.3 × 10²¹ V/m² that passed our other checks, our DFT code's and VASP's sizes differed by over a quarter at 3 of 36 sites of Pd and 12 of 55 of Pt.", "At Zn, a coarser mesh of k-points may change the gradient by up to a quarter, or by 0.04 × 10²¹ V/m² where it is small.", "At Zn the asymmetry comes out as 0.00, and 67Zn's coupling and highest NQR line as 0.045 and 0.014 MHz. Only Vzz is given as a value, and it shows only that the gradient is near zero, since in a metal so small a one may be mostly the k-mesh's noise."]}, "run_times": {"this_property": ["Our DFT code, r²SCAN single point with electric field gradients (9 atoms, 3,000 k-points, 800 eV cutoff): 39 s on 16 vCPUs (AMD EPYC).", "Our DFT code, r²SCAN single point with electric field gradients (9 atoms, 1,440 k-points, 800 eV cutoff): 80 s on 4 vCPUs (AMD EPYC).", "Our DFT code, r²SCAN single point (9 atoms, 648 k-points): 35 s on 4 vCPUs (AMD EPYC).", "Together these used 18 vCPU-minutes."]}}